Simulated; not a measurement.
{"formula": "BaZn2Ga2", "space_group": "I4/mmm", "property": "plasma frequency and Fermi velocity", "method": {"name": "r²SCAN", "program": "The DFT code and BoltzTraP2 26.3.1", "known_error": "In our tests on 28 metals, its plasma frequencies missed the measured ones by 13% in the median and were mostly too high, most of all in the magnets Fe and FeSn, at 1.7 and 2.6 times the measured."}, "notes": ["BoltzTraP2 interpolated the bands from 180 irreducible k-points. The sums over the Fermi surface are at 300 K, without spin–orbit coupling. The plasma frequency is Drude's, unscreened. All electrons are taken to have one mean free path λ, which isn't calculated. Correlations that make electrons heavier are left out."], "structure": {"cell": {"a": 4.5, "c": 10.816}, "sites": [["Ba", "2a", 0, 0, 0], ["Zn", "4d", 0, 0.5, 0.25], ["Ga", "4e", 0, 0, 0.3759]], "relaxed_in": "r²SCAN", "starting_structure": "a calculated one from the Open Quantum Materials Database"}, "values": {"plasma_frequency_eV": 5.42, "rms_fermi_velocity_1e5_m_per_s": 7.97, "resistivity_times_mean_free_path_1e-16_ohm_m2": 13.9, "lowest_plasma_frequency_eV": 5.37, "highest_plasma_frequency_eV": 5.5, "resistivity_times_mean_free_path_along_best_axis_1e-16_ohm_m2": 13.5, "resistivity_times_mean_free_path_along_worst_axis_1e-16_ohm_m2": 14.9}, "ground_state": {"method": "r²SCAN", "program": "dft", "energy_above_hull_meV_per_atom": 20, "magnetic_order": "none"}, "notes_on_the_results": {"notes": ["The plasma frequency is 5.37 eV in the ab plane and 5.50 along c, with a root mean square of 5.42. On their own k-mesh, these sums have 0.39 states per eV and atom at the Fermi level.", "The resistivity times λ is 13.5 × 10⁻¹⁶ Ω m² in the ab plane and 14.9 along c, with a harmonic mean of 13.9."]}, "run_times": {"this_property": ["r²SCAN single point with band energies, 3 runs (5 atoms, 400 k-points): from 15 s (bands at 89 k-points) to 36 s (bands at 320 k-points) on 4 vCPUs (Intel Xeon), summing to 82 s.", "BoltzTraP2, band interpolation and Boltzmann transport, 2 runs (5 atoms, 3 bands): 6 s (89 irreducible k-points) and 7 s (180 irreducible k-points) on 4 vCPUs (AMD EPYC).", "Together these used 6.3 vCPU-minutes."]}}